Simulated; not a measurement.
{"material": "amorphous SiO₂/largely crystalline HfO₂ with an oxide layer of 50% Nd and 50% Sc", "family": "dipole layers between amorphous silica and largely crystalline hafnia", "design": {"dopant": "Sc", "codopant": "Nd", "share": 50}, "added_cations_1e14_per_cm2": {"Nd": 3.63, "Sc": 3.63}, "method": "Learned potentials made this structure. NEP89 quenched the two films, and PET-MAD relaxed them, and then, with every mass set to 25 u, melted the middle of the stack at 5000 K, held it at 3200 K for 4.5 ps, cooled it to 1400 K in 9 ps and then to 100 K, and relaxed it. r²SCAN in our DFT code at 500 eV (PAW, Γ point, dipole correction) then relaxed it for up to 12 steps, towards 0.12 eV/Å. Atoms tagged 0 stayed where the potentials put them, and those tagged 2 moved as one body. The undoped stacks' and crystalline oxides' values were calculated beforehand in our DFT code, with the same PAW files. A threshold shift is the vacuum step of a blank, which is the same stack with a layer of HfO₂, less this stack's. The learned potential is poor for open 4f shells, so it melted La in place of Nd, and only the DFT relaxation tells the two apart. There Nd is trivalent, with its 4f electrons held in the core, so their levels are left out of the gap.", "check_against_measurements": "This method missed its check: for six elements, differences between mean shifts were 0.32 V off, where 0.25 was allowed and predicting no change gives 0.44. That supports a large change's direction, and not its size. The other quantities are unchecked. No measured shift was compared for Nd. Measured with Sc alone, in other stacks: −0.05 V for a whole film of its oxide, with fixed charge taken out (Adachi et al., ECS Transactions 11(4), 157, 2007).", "limits": "There is no silicon channel, gate metal or fixed charge, and the layer was put at the interface by hand. The potentials have no explicit long-range electrostatics. PET-MAD's energies favour large dipoles more than r²SCAN's do, so it probably exaggerates differences between layers. The slab's free faces can set its gap. The melt's height is fixed by an assumed volume for each oxide, which the added thickness mostly repeats.", "note": "This is one small glass. Its step scatters from glass to glass by 0.6 to 1.2 V, depending on the layer, so only the mean of many is a prediction. A state's shares are as our DFT code divides it among the atoms, and another division would give other shares.", "caution": "Some of these results are doubtful; see the notes after them.", "zero_of_the_shifts": "The blank only adds HfO₂ to HfO₂, which should shift nothing, yet its vacuum step lies 0.26 ± 0.05 V from that of the stack with no layer, for an unknown cause. So the zero of these shifts is unsure by about that much, and those from the blank were mostly more negative than the measured ones.", "threshold_shift_of_all_cells_V": {"mean": -0.433, "standard_error": 0.063, "cells": 128, "mean_from_the_stack_with_no_layer": -0.168}, "r2SCAN": {"vacuum_step_hafnia_less_silica_eV": 0.145, "slab_gap_eV": 3.844, "highest_filled_state_shares": {"O": 0.95, "Si": 0.0, "Hf": 0.05, "Nd": 0.0, "Sc": 0.0}, "lowest_empty_state_shares": {"O": 0.66, "Si": 0.28, "Hf": 0.01, "Nd": 0.04, "Sc": 0.01}, "threshold_shift_V": -1.029, "largest_force_left_eV_per_angstrom": 0.119, "dopants": {"Nd": {"effective_coordination_number": 5.01, "oxygen_bond_angstrom": 2.337, "share_of_its_oxygens_on_Si": 0.28, "share_of_its_oxygens_on_Hf": 0.61}, "Sc": {"effective_coordination_number": 4.64, "oxygen_bond_angstrom": 2.051, "share_of_its_oxygens_on_Si": 0.12, "share_of_its_oxygens_on_Hf": 0.76}}, "Si_O_Si_bridges": 46, "oxygens_on_one_Si": 4, "O_O_bonds": 0}, "structure_from_the_learned_potentials": {"cell_angstrom": [10.5, 10.5, 29.0], "elements": "O Si O O O O Si O O O Si O O Si O O Si Si Si O O Si O O O Si Si O Si O O O Si O O Si Si O O Si O Si O Si O O O O Si Si O O Si O O Si O O Si O O O O O O O Si O O O Si O O O Hf O O O O O Hf O O Hf O O Hf O O O Hf O O O Hf O O O Hf O Hf O O O O O O O O O O O Hf O O Hf Hf Hf O O Hf O O Hf Hf Hf Hf Hf Hf Hf O O O Hf Hf Hf O O O O O O Hf O O O Nd Nd O Nd Sc Nd Sc O O O O O O O O Sc O Sc", "tags": "01001000101100110111010010110011010010011000100000010010000101110110111111221222111211221221211221211122211212222211212222212122211111112111121211111111111111111111", "positions_angstrom": [[7.891, 5.193, 6.361], [9.248, 1.956, 10.703], [6.822, 0.282, 8.091], [1.609, 0.13, 8.041], [2.155, 1.198, 10.147], [0.536, 1.276, 5.92], [8.693, 3.921, 7.025], [8.406, 7.182, 8.062], [3.133, 7.995, 12.274], [0.491, 7.145, 7.955], [8.79, 4.652, 10.133], [7.871, 1.824, 9.855], [2.058, 3.404, 5.411], [9.74, 7.282, 9.001], [9.499, 6.104, 10.128], [7.131, 9.077, 9.956], [4.563, 2.6, 8.3], [2.172, 6.724, 11.811], [4.108, 5.222, 13.586], [7.245, 4.502, 10.671], [5.439, 8.671, 7.794], [10.167, 8.494, 11.692], [3.94, 5.146, 5.272], [1.858, 6.798, 5.682], [2.453, 6.33, 10.234], [4.308, 0.776, 5.971], [6.027, 5.512, 10.961], [0.621, 7.136, 12.068], [6.03, 9.64, 8.945], [7.02, 7.79, 5.888], [5.728, 8.954, 12.129], [3.618, 10.48, 11.774], [7.302, 1.797, 8.357], [10.053, 8.518, 10.034], [4.41, 7.724, 5.527], [0.564, 7.515, 6.358], [7.104, 8.391, 11.413], [9.622, 7.086, 5.73], [4.414, 2.258, 5.222], [3.716, 0.926, 10.398], [9.076, 1.226, 12.089], [1.221, 1.483, 8.844], [6.127, 2.892, 8.398], [3.434, 6.524, 6.008], [5.327, 5.225, 12.418], [3.928, 3.719, 7.345], [5.436, 10.142, 5.614], [4.317, 1.161, 7.563], [8.194, 6.815, 6.482], [3.628, 3.622, 5.756], [8.135, 2.38, 7.073], [2.66, 5.5, 12.822], [0.884, 2.815, 6.34], [3.536, 6.479, 7.618], [10.277, 1.477, 9.514], [1.424, 10.497, 6.42], [8.848, 4.271, 8.586], [2.868, 0.084, 5.683], [5.616, 8.594, 6.178], [9.61, 3.547, 10.968], [0.703, 9.109, 6.101], [6.845, 6.857, 11.164], [4.58, 3.864, 14.325], [4.857, 10.422, 9.773], [10.112, 3.799, 6.252], [4.214, 2.409, 9.898], [3.768, 6.641, 9.279], [1.507, 2.741, 7.857], [4.951, 5.601, 9.742], [8.528, 8.567, 12.187], [4.212, 8.925, 11.466], [4.237, 8.078, 10.007], [6.672, 0.931, 20.119], [6.67, 8.401, 19.247], [10.122, 0.609, 22.248], [8.374, 9.992, 21.961], [3.031, 8.521, 19.344], [6.622, 9.67, 23.773], [8.373, 7.269, 21.769], [8.37, 2.019, 21.762], [8.518, 6.233, 16.098], [1.473, 6.152, 18.156], [9.904, 7.67, 16.247], [4.871, 8.523, 23.35], [10.108, 6.048, 20.167], [1.308, 0.148, 18.119], [1.371, 8.525, 23.354], [1.37, 4.746, 21.964], [6.413, 2.503, 17.972], [4.871, 9.994, 21.959], [8.371, 3.27, 23.348], [4.785, 5.9, 18.065], [8.372, 4.744, 21.962], [10.095, 10.43, 15.485], [8.354, 7.292, 19.677], [3.123, 1.978, 23.717], [3.126, 7.229, 23.726], [6.601, 5.987, 20.108], [6.622, 5.858, 22.253], [3.13, 0.842, 20.156], [10.325, 9.493, 17.206], [4.233, 6.422, 14.682], [4.869, 4.745, 21.962], [6.618, 7.23, 23.721], [6.62, 1.978, 23.716], [3.153, 6.059, 20.133], [10.364, 2.489, 17.993], [4.868, 7.27, 21.766], [8.149, 5.635, 14.279], [4.869, 2.019, 21.762], [10.118, 1.977, 23.72], [1.371, 9.994, 21.961], [3.121, 0.609, 22.247], [1.368, 7.272, 21.771], [6.509, 0.022, 15.667], [8.397, 1.601, 19.292], [8.373, 8.522, 23.352], [3.042, 4.503, 18.545], [3.12, 9.671, 23.774], [1.368, 2.022, 21.764], [4.87, 3.27, 23.348], [10.123, 9.669, 23.777], [10.119, 7.227, 23.73], [1.349, 7.378, 19.676], [10.121, 5.86, 22.256], [1.378, 1.785, 19.468], [1.37, 3.272, 23.35], [6.623, 0.607, 22.246], [3.12, 5.86, 22.254], [6.578, 9.554, 17.388], [1.774, 8.704, 16.555], [4.86, 3.827, 19.452], [1.386, 3.833, 19.482], [6.601, 4.491, 18.5], [4.779, 7.372, 19.509], [4.86, 1.804, 19.514], [6.62, 4.418, 23.775], [4.702, 8.364, 17.374], [10.097, 8.37, 19.072], [10.095, 0.936, 20.141], [2.455, 4.414, 16.567], [10.121, 4.417, 23.778], [3.138, 9.879, 17.561], [3.119, 4.418, 23.777], [8.338, 5.941, 18.184], [4.996, 0.289, 18.038], [1.623, 0.186, 14.166], [8.342, 0.543, 14.121], [10.147, 4.854, 16.448], [5.142, 1.901, 15.973], [6.739, 4.296, 14.299], [1.49, 6.488, 15.885], [10.074, 4.557, 18.627], [0.998, 2.213, 14.646], [3.15, 2.409, 18.2], [8.426, 10.416, 17.92], [7.165, 2.475, 14.583], [8.327, 3.623, 19.279], [0.371, 9.652, 12.502], [6.618, 4.98, 16.38], [7.092, 7.778, 16.371], [5.351, 6.752, 16.308], [3.362, 0.37, 15.822], [0.878, 3.119, 16.297]]}, "structure_after_r2SCAN": {"cell_angstrom": [10.5, 10.5, 29.0], "elements": "O Si O O O O Si O O O Si O O Si O O Si Si Si O O Si O O O Si Si O Si O O O Si O O Si Si O O Si O Si O Si O O O O Si Si O O Si O O Si O O Si O O O O O O O Si O O O Si O O O Hf O O O O O Hf O O Hf O O Hf O O O Hf O O O Hf O O O Hf O Hf O O O O O O O O O O O Hf O O Hf Hf Hf O O Hf O O Hf Hf Hf Hf Hf Hf Hf O O O Hf Hf Hf O O O O O O Hf O O O Nd Nd O Nd Sc Nd Sc O O O O O O O O Sc O Sc", "tags": "01001000101100110111010010110011010010011000100000010010000101110110111111221222111211221221211221211122211212222211212222212122211111112111121211111111111111111111", "positions_angstrom": [[7.891, 5.193, 6.361], [9.276, 1.928, 10.625], [6.822, 0.282, 8.091], [1.609, 0.13, 8.041], [2.114, 1.168, 10.175], [0.536, 1.276, 5.92], [8.693, 3.921, 7.025], [8.406, 7.182, 8.062], [3.006, 7.858, 12.197], [0.491, 7.145, 7.955], [8.814, 4.626, 10.142], [7.854, 1.849, 9.853], [2.058, 3.404, 5.411], [9.74, 7.282, 9.001], [9.518, 6.077, 10.103], [7.112, 9.212, 10.033], [4.563, 2.6, 8.3], [2.083, 6.568, 11.697], [4.075, 5.049, 13.331], [7.26, 4.457, 10.678], [5.439, 8.671, 7.794], [10.099, 8.333, 11.694], [3.94, 5.146, 5.272], [1.858, 6.798, 5.682], [2.394, 6.234, 10.122], [4.308, 0.776, 5.971], [6.03, 5.491, 10.772], [0.544, 6.952, 12.019], [6.03, 9.64, 8.945], [7.02, 7.79, 5.888], [5.649, 8.705, 12.124], [3.595, 10.34, 11.7], [7.302, 1.797, 8.357], [10.019, 8.493, 10.039], [4.41, 7.724, 5.527], [0.564, 7.515, 6.358], [7.056, 8.298, 11.36], [9.622, 7.086, 5.73], [4.414, 2.258, 5.222], [3.685, 0.849, 10.349], [9.238, 1.061, 11.914], [1.221, 1.483, 8.844], [6.127, 2.892, 8.398], [3.434, 6.524, 6.008], [5.281, 5.336, 12.196], [3.928, 3.719, 7.345], [5.436, 10.142, 5.614], [4.317, 1.161, 7.563], [8.194, 6.815, 6.482], [3.628, 3.622, 5.756], [8.135, 2.38, 7.073], [2.585, 5.298, 12.62], [0.884, 2.815, 6.34], [3.536, 6.479, 7.618], [10.234, 1.498, 9.371], [1.424, 10.497, 6.42], [8.848, 4.271, 8.586], [2.868, 0.084, 5.683], [5.616, 8.594, 6.178], [9.633, 3.507, 10.947], [0.703, 9.109, 6.101], [6.83, 6.859, 10.746], [4.678, 3.675, 13.889], [4.791, 10.369, 9.69], [10.112, 3.799, 6.252], [4.186, 2.349, 9.886], [3.74, 6.56, 9.242], [1.507, 2.741, 7.857], [4.917, 5.474, 9.587], [8.461, 8.394, 12.17], [4.149, 8.748, 11.455], [4.213, 7.978, 9.978], [6.87, 0.829, 19.393], [6.867, 8.301, 18.612], [10.307, 0.481, 21.535], [8.559, 9.865, 21.248], [3.208, 8.419, 18.75], [6.807, 9.543, 23.06], [8.558, 7.141, 21.056], [8.555, 1.892, 21.049], [8.685, 6.219, 15.378], [1.619, 6.026, 17.486], [10.048, 7.691, 15.45], [5.056, 8.395, 22.637], [10.287, 5.93, 19.46], [1.492, 0.064, 17.511], [1.556, 8.397, 22.641], [1.556, 4.618, 21.251], [6.553, 2.432, 17.257], [5.056, 9.866, 21.246], [8.556, 3.142, 22.635], [4.963, 5.806, 17.398], [8.557, 4.616, 21.249], [10.436, 10.654, 15.083], [8.539, 7.174, 18.982], [3.308, 1.85, 23.004], [3.311, 7.101, 23.013], [6.792, 5.87, 19.399], [6.806, 5.73, 21.54], [3.315, 0.74, 19.423], [10.55, 9.401, 16.598], [4.11, 6.283, 14.375], [5.054, 4.618, 21.25], [6.803, 7.102, 23.008], [6.806, 1.85, 23.003], [3.323, 5.941, 19.425], [10.518, 2.432, 17.296], [5.053, 7.142, 21.053], [8.215, 5.588, 13.583], [5.054, 1.892, 21.049], [10.303, 1.849, 23.008], [1.556, 9.867, 21.248], [3.306, 0.481, 21.534], [1.553, 7.144, 21.058], [6.582, -0.124, 15.047], [8.598, 1.536, 18.594], [8.558, 8.394, 22.639], [3.218, 4.403, 17.826], [3.305, 9.543, 23.061], [1.553, 1.894, 21.051], [5.055, 3.142, 22.635], [10.308, 9.541, 23.064], [10.304, 7.099, 23.017], [1.529, 7.273, 18.987], [10.306, 5.732, 21.543], [1.548, 1.706, 18.786], [1.555, 3.145, 22.637], [6.808, 0.479, 21.533], [3.305, 5.733, 21.542], [6.74, 9.477, 16.809], [1.94, 8.542, 16.087], [5.046, 3.746, 18.775], [1.581, 3.732, 18.772], [6.77, 4.407, 17.796], [4.956, 7.26, 18.859], [5.056, 1.739, 18.84], [6.806, 4.291, 23.062], [4.886, 8.282, 16.824], [10.262, 8.273, 18.406], [10.274, 0.839, 19.432], [2.571, 4.32, 15.876], [10.306, 4.29, 23.065], [3.311, 9.794, 17.022], [3.304, 4.291, 23.064], [8.54, 5.866, 17.454], [5.164, 0.215, 17.384], [1.8, 0.235, 13.656], [8.516, 0.468, 13.928], [10.293, 4.829, 15.701], [5.238, 1.751, 15.399], [6.866, 4.186, 13.756], [1.62, 6.421, 15.259], [10.254, 4.484, 17.906], [1.364, 2.326, 13.871], [3.386, 2.328, 17.471], [8.595, 10.345, 17.201], [7.3, 2.383, 14.115], [8.493, 3.547, 18.564], [0.326, 9.461, 12.483], [6.775, 4.963, 15.713], [7.265, 7.734, 15.745], [5.516, 6.729, 15.715], [3.492, 0.207, 15.224], [0.998, 3.092, 15.546]]}, "notes_on_the_results": {"known_limit": "Where our DFT code holds a lanthanide's 4f shell in the core, it uses pslibrary's PAW files with an added f projector. That projector was set by agreement with VASP, so a repeat in VASP isn't wholly independent. "}, "run_times": ["melt and quench of 2 cells with the learned potential PET-MAD, 64 runs (164 atoms): 2,202 to 6,378 s each on 4 vCPUs (AMD EPYC, Intel Xeon).", "r²SCAN relaxation in our DFT code, 128 runs (164 atoms): 132 to 704 s each on 16 vCPUs (AMD EPYC, Intel Xeon).", "HSE06 single point in our DFT code, 4 runs (164 atoms): 435 to 778 s each on 16 vCPUs (AMD EPYC)."]}